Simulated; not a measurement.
{"what": "the N 1s, O 1s, Zn 2p and In 3d XPS lines at a defect", "defect": "N in place of O", "passivant": "H", "place": "2.6 Å into the amorphous In₃GaZn₂O₈ from interface 1, amorphous In₃GaZn₂O₈ under amorphous HfO₂", "stack": "amorphous HfO₂ on amorphous In₃GaZn₂O₈", "series": ["XPS lines: H beside N on the O site of amorphous In₃GaZn₂O₈ in a stack of amorphous HfO₂ on amorphous In₃GaZn₂O₈, by its depth at interface 1, amorphous In₃GaZn₂O₈ under amorphous HfO₂"], "model": "The clean cell has 260 atoms and is 11.0 × 11.0 Å in the plane. It repeats 14 Å of amorphous In₃GaZn₂O₈ and 12 Å of amorphous HfO₂, with no vacuum. The periodic stack has 14 Å of amorphous In₃GaZn₂O₈ and 12 Å of amorphous HfO₂, with two abrupt interfaces and no hydrogen. Both glasses were melted and quenched together, with walls to keep their cations from mixing, on the learned potential NEP89, and then annealed on the learned potential PET-MAD, while a restraint kept the layers from polarising along the normal. This one was chosen from 8 that r²SCAN relaxed, by their energies, gaps, built-in fields and odd coordinations. It was quenched as InGaZnO₄, and In then replaced half of the Ga, evenly in depth and on the sites with more neighbours. r²SCAN aged it by keeping whichever of 812 local disturbances lowered it, and relaxed its atoms and its period at a fixed area. The glass rearranged on that replacement, with atoms moving by up to 2.3 Å, so a site may have other neighbours than in the InGaZnO₄ stack. The disorder of so small a cell leaves a built-in field of about 0.4 V/nm in the amorphous In₃GaZn₂O₈, in r²SCAN. It is one model of many possible local structures.", "method": "XPS binding energies by ΔSCF in VASP 6.6.1, with plane waves to 420 eV and PAW potentials, in the screened hybrid HSE06, the meta-GGA r²SCAN and the GGA PBEsol, each self-consistent. A binding energy is the total energy with one core electron taken from one atom, less the ground state's, with the atoms held. The valence electrons relax about the hole. The hole is spherical and has no spin, and the other core electrons are frozen, so there are no multiplets, spin–orbit splittings, satellites or widths. The structures were relaxed beforehand in our DFT code's HSE06. The runs have the one k-point (¼, ¼, ¼). The electron leaves the cell, and the hole's periodic images are removed by this study's own solution of Komsa and Pasquarello's model, with the layers' calculated optical permittivities. That leaves a lone hole at its nearest interface, with the thick layer on each side going on for ever, and with any layer of under 8.5 Å between them as it is. No layer has free carriers. The defect has the lowest form that a search found near its site, from starts that were built by rule or proposed by learned potentials. It's named as it was built, and its bonds show what it became. Only a few of the added and near atoms have a hole. Most near ones were picked for a bond to an added atom or for the largest change of their potential in our DFT code, so they aren't typical. Each charge has the spin that a search for lower electronic states found in our DFT code, and keeps it with the hole. Of the charges that stayed at the defect, those given are up to three that HSE06 has lowest as the Fermi level crosses the upper half of the gap of amorphous In₃GaZn₂O₈, with the one at its top, and the neutral one of a bare O vacancy. None under −4 was tried, and those over +4 only for some impurities and added protons. The defect's own images are removed by that model too, with static permittivities, and its cell is lined up with the clean stack at the far atoms. The PAW files are Ga_d, H, Hf_sv_GW, In_d, N, O and Zn. VASP's warning from BRMIX comes once, as a charged cell's run starts from neutral atoms' densities, and is harmless there. Where mixing didn't settle, a run went on by direct minimisation, and any error from FEXCP is that first try's.", "known_errors": "Against measurements, this study's HSE06 values (r²SCAN's at metals) were off on average by 0.32 eV (28.4%) in 55 shifts of atoms at interfaces or defects (with the right sign in 50 of the 51 of 0.3 eV or more), 0.33 eV (12.1%) in 16 shifts between layers (with the right sign in 16 of the 16 of 0.3 eV or more) and 0.42 eV (42% of a typical shift of 1 eV) in 38 lines counted from another element's or from a metal's Fermi level. Our marks are 25% with nine right signs in ten for each of the first two groups, and 0.5 eV for the third. By those, the first misses. Without GeO₂'s values, whose miss led us to change Ge's PAW file, the first group was 0.29 eV (26.6%) off, and the first misses. 49 more measured values have no calculated one. A measured peak's assignment to a bonding is itself often inferred, and some were measured on another shell, as Ga's and Ge's 3d. Of the shifts in the first two groups, O's 12 were 0.50 eV (32.1%) off; In's 2 were 0.20 eV (41%) off, too small. As a test of the frozen core, HSE06's shifts between gas molecules were set against all-electron ΔSCF in PySCF: N 1s was, on average over 5 shifts, 0.07 eV (2%) off; O 1s was, on average over 15 shifts, 0.02 eV (1%) off; Zn 2p was, on average over 2 shifts, 0.07 eV (5%) too small; In 3d was, in one shift, within 0.01 eV (1%). In r²SCAN, a cell of twice the area moved six shifts in three clean stacks by up to 0.04 eV (4% of a shift of 1 eV), and a 4 × 4 mesh of k-points by up to 0.01. A shift between two layers includes this model's interface dipole. Its error can only be judged from the band offsets, which have the functional's own error too. Over this study's defects the size checks average 0.02, 0.03 and 0.07 eV at charges 0, ±1 and ±2 (about 9, 3 and 6% of the initial-state changes), though far-reaching forms have none. At ±3 and ±4, where few have one, the correction for the defect's images averages 0.4 eV (25%). No higher charge has one, so those are the least sure. ", "notes": ["With the defect in charge +5, N261 lies 1.8 Å from the site of O114, on which it was put; 22 bonds beyond the defect's own atoms have formed or broken, so the changes include a rearrangement of the stack.", "An unpaired electron splits the lines of the atoms that it lies on, and the values are of the mean.", "No value is given where it wasn't run, as r²SCAN's hole had drawn electrons into an empty level. That is so in HSE06 for N261 in charge +5.", "No value is given where the hole pulls an empty level under the filled ones, and draws electrons into it, which sudden photoemission need not do. That is so in r²SCAN and PBEsol for N261 in charge +5."], "conventions": "A shift is positive where the binding energy is higher, and counts from a layer's mean line in the clean stack: O 1s, Zn 2p and In 3d from that of the amorphous In₃GaZn₂O₈ and O 1s from that of the amorphous HfO₂. A mean line is that of the layer's regular inner atoms, with their mean initial state and the mean screening of up to three of them. A shift's initial-state part is that of the core's Kohn–Sham level in the ground state, and its final-state part is the rest, which comes from how the hole is screened. Where both layers have an element, each atom's shift counts from the layer in which it lies. No shift between the two layers is given, since this model's interface dipole is probably far from a real stack's. Each binding energy is calculated as a difference from the same line in a gas, and put on an absolute scale by the measured N 1s at 405.56 eV in NH₃ (as given in Huang, J. Chem. Theory Comput., 20, 7990, 2024), O 1s at 539.9 eV in H₂O (as given in Huang, J. Chem. Theory Comput., 20, 7990, 2024) and Zn 2p₃/₂ at 1029.1 eV in Zn (as given in J. Chem. Phys., 68, 696, 1978). A shift uses no measured value. The valence edge of amorphous In₃GaZn₂O₈ is its bulk's, at the layer's middle in the clean stack, in each functional's own bands, and a crystal's includes spin–orbit coupling. Its distance from this cell's last filled level is our DFT code's, with r²SCAN's for PBEsol. A measurement from the Fermi level is higher by that level's height over the edge. An IAO charge is an atom's charge in our DFT code's intrinsic atomic orbitals, in HSE06, without the hole. Atoms keep their numbers in the clean stack. A depth counts from the plane that divides two layers, which an interface's own atoms can lie on either side of. Interface 1 is amorphous In₃GaZn₂O₈ under amorphous HfO₂. Interface 2 is amorphous In₃GaZn₂O₈ over amorphous HfO₂. Added atoms follow the last. A change is an atom's binding energy with the defect, less its own in the clean stack. Places in Å count from the defect's centre, with z across the layers.", "mean_lines_of_the_clean_stack": [{"line": "In 3d", "layer": "amorphous In₃GaZn₂O₈", "inner_atoms": 18, "of_which_a_hole_counts_in_the_mean": 3, "shift_eV": "the zero", "In 3d binding energy from the valence edge of amorphous In₃GaZn₂O₈, less that of gaseous InCl₃ from the vacuum, eV": {"HSE06": -11.03, "r²SCAN": -10.23, "PBEsol": -9.99}, "standard_deviation_of_their_initial_state_shifts_in_PBEsol_eV": 0.2, "slope_of_the_layer's_initial_state_shifts_along_z_in_PBEsol_eV_per_nm": -0.44, "part of the line that is screening by the other layers, in the continuum model, eV": 0.0}, {"line": "Zn 2p", "layer": "amorphous In₃GaZn₂O₈", "inner_atoms": 9, "of_which_a_hole_counts_in_the_mean": 3, "shift_eV": "the zero", "Zn 2p₃/₂ binding energy from the valence edge of amorphous In₃GaZn₂O₈, eV": {"HSE06": 1019.09, "r²SCAN": 1019.82, "PBEsol": 1019.96}, "standard_deviation_of_their_initial_state_shifts_in_PBEsol_eV": 0.28, "slope_of_the_layer's_initial_state_shifts_along_z_in_PBEsol_eV_per_nm": -0.44, "part of the line that is screening by the other layers, in the continuum model, eV": 0.0}, {"line": "O 1s", "layer": "amorphous In₃GaZn₂O₈", "inner_atoms": 45, "of_which_a_hole_counts_in_the_mean": 3, "shift_eV": "the zero", "O 1s binding energy from the valence edge of amorphous In₃GaZn₂O₈, eV": {"HSE06": 527.84, "r²SCAN": 528.68, "PBEsol": 529.04}, "standard_deviation_of_their_initial_state_shifts_in_PBEsol_eV": 0.3, "slope_of_the_layer's_initial_state_shifts_along_z_in_PBEsol_eV_per_nm": -0.44, "part of the line that is screening by the other layers, in the continuum model, eV": 0.0}, {"line": "O 1s", "layer": "amorphous HfO₂", "inner_atoms": 43, "of_which_a_hole_counts_in_the_mean": 3, "shift_eV": "the zero", "standard_deviation_of_their_initial_state_shifts_in_PBEsol_eV": 0.28, "slope_of_the_layer's_initial_state_shifts_along_z_in_PBEsol_eV_per_nm": 0.06, "part of the line that is screening by the other layers, in the continuum model, eV": 0.0}], "the_same_atoms_in_the_clean_stack": [{"atom": "O104", "place": "2.1 Å into the amorphous In₃GaZn₂O₈ from interface 1", "bonds_angstrom": {"Ga19": 1.901, "In28": 2.151, "Hf161": 2.25}, "bond_angles_degrees": [101, 106, 126], "iao_charge": -0.84, "O 1s shift, eV": {"HSE06": -0.2, "r²SCAN": -0.18, "PBEsol": -0.21}, "parts_of_PBEsol's_shift_eV": {"initial_state": -0.13, "final_state": -0.08}}, {"atom": "Zn51", "place": "1.4 Å into the amorphous In₃GaZn₂O₈ from interface 1", "bonds_angstrom": {"O257": 1.884, "O113": 1.94, "O114": 1.943, "O95": 2.036}, "iao_charge": 1.53, "Zn 2p shift, eV": {"HSE06": -0.24, "r²SCAN": -0.24, "PBEsol": -0.19}, "parts_of_PBEsol's_shift_eV": {"initial_state": -0.13, "final_state": -0.06}}, {"atom": "In23", "place": "2.7 Å into the amorphous In₃GaZn₂O₈ from interface 1", "bonds_angstrom": {"O90": 2.077, "O79": 2.123, "O114": 2.128, "O259": 2.195, "O196": 2.234, "O212": 2.295}, "iao_charge": 1.15, "In 3d shift, eV": {"HSE06": -0.41, "r²SCAN": -0.37, "PBEsol": -0.35}, "parts_of_PBEsol's_shift_eV": {"initial_state": -0.35, "final_state": 0.0}}], "with_the_defect": [{"charge": "+5", "net_spin_moment_mu_B": 1, "hirshfeld_spins_in_dft's_HSE06": {"O113": 0.15, "O259": 0.13, "N261": 0.56}, "place": "1.8 Å into the amorphous In₃GaZn₂O₈ from interface 1", "new_bonds_angstrom": {"In5–O251": 2.38, "In5–O260": 2.39, "In23–O113": 2.15, "In26–O85": 2.44, "In33–O121": 2.27, "In34–O119": 2.39, "Zn49–O99": 2.24, "Zn51–O209": 1.94, "Zn59–O188": 2.1, "Zn60–O255": 2.12, "O104–H262": 0.98, "O113–N261": 1.34, "Hf144–O195": 2.29, "O259–N261": 1.33}, "broken_bonds_angstrom": {"In4–O115": 2.78, "In5–O195": 3.79, "In9–O121": 4.24, "In23–O259": 2.7, "In26–O211": 2.96, "Zn47–O188": 2.51, "Zn59–O209": 2.34, "Zn60–O259": 2.63, "O113–Hf144": 3.37, "O113–Hf178": 3.62, "Hf179–O193": 3.87}, "atoms_with_a_hole": [{"atom": "N261", "which": "added", "place": "1.1 Å into the amorphous In₃GaZn₂O₈ from interface 1", "bonds_angstrom": {"O259": 1.331, "O113": 1.339}, "bond_angles_degrees": [108], "iao_charge": 0.1}, {"atom": "O104", "which": "bonded to the added H", "place": "1.9 Å into the amorphous In₃GaZn₂O₈ from interface 1", "bonds_angstrom": {"H262": 0.985, "Ga19": 2.107, "In28": 2.244, "Hf161": 2.33}, "iao_charge": -0.74, "O 1s shift, eV": {"HSE06": 2.32, "r²SCAN": 2.27, "PBEsol": 2.03}, "parts_of_PBEsol's_shift_eV": {"initial_state": 1.52, "final_state": 0.51}, "change_eV": {"HSE06": 2.52, "r²SCAN": 2.46, "PBEsol": 2.23}, "parts_of_PBEsol's_change_eV": {"initial_state": 1.65, "final_state": 0.58}}, {"atom": "Zn51", "which": "2.0 Å from the defect's centre", "place": "1.9 Å into the amorphous In₃GaZn₂O₈ from interface 1", "bonds_angstrom": {"O257": 1.856, "O209": 1.942, "O113": 1.992, "O95": 2.015}, "iao_charge": 1.52, "Zn 2p shift, eV": {"HSE06": 1.0, "r²SCAN": 0.94, "PBEsol": 0.88}, "parts_of_PBEsol's_shift_eV": {"initial_state": 0.97, "final_state": -0.09}, "change_eV": {"HSE06": 1.24, "r²SCAN": 1.18, "PBEsol": 1.07}, "parts_of_PBEsol's_change_eV": {"initial_state": 1.1, "final_state": -0.03}}, {"atom": "In23", "which": "3.6 Å from the defect's centre", "place": "2.9 Å into the amorphous In₃GaZn₂O₈ from interface 1", "bonds_angstrom": {"O90": 1.998, "O79": 2.086, "O196": 2.087, "O113": 2.146, "O212": 2.276}, "iao_charge": 1.16, "In 3d shift, eV": {"HSE06": 0.71, "r²SCAN": 0.66, "PBEsol": 0.54}, "parts_of_PBEsol's_shift_eV": {"initial_state": 0.63, "final_state": -0.09}, "change_eV": {"HSE06": 1.12, "r²SCAN": 1.03, "PBEsol": 0.9}, "parts_of_PBEsol's_change_eV": {"initial_state": 0.98, "final_state": -0.08}}], "near_atoms_angstrom": {"O209": [-0.3, 0.7, -1.53], "N261": [1.68, 0.03, 0.68], "H262": [-1.68, -0.03, -0.68], "In33": [0.66, -1.16, -1.36], "Zn51": [-0.09, 2.01, -0.11], "O113": [1.71, 1.34, 0.44], "O213": [-0.07, -2.32, 0.24], "O104": [-2.28, -0.61, -0.16], "Hf161": [-1.29, -1.37, 1.81], "O259": [2.94, -0.4, 0.77], "O121": [-1.27, -1.67, -2.43], "O79": [2.58, -0.4, -1.91], "Ga19": [-2.16, -2.55, -0.97], "In23": [3.12, 1.47, -1.17], "Zn59": [-1.85, 0.05, -3.15], "Zn60": [2.28, -1.43, 3.1], "O242": [2.79, 0.5, 3.23], "In28": [-4.3, 0.22, -0.65], "O80": [-3.6, 0.66, -2.61]}, "PBEsol's initial-state changes of the near atoms' lines, with no hole, eV": {"O209 1s": 1.14, "In33 3d": 0.84, "Zn51 2p": 1.1, "O113 1s": 2.73, "O213 1s": 0.7, "O104 1s": 1.65, "Hf161 4f": 0.67, "O259 1s": 2.57, "O121 1s": 0.99, "O79 1s": 1.11, "Ga19 2p": 0.96, "In23 3d": 0.98, "Zn59 2p": 0.76, "Zn60 2p": 0.81, "O242 1s": 0.86, "In28 3d": 0.54, "O80 1s": 0.54}}, {"charge": "0", "net_spin_moment_mu_B": 0, "place": "2.4 Å into the amorphous In₃GaZn₂O₈ from interface 1", "new_bonds_angstrom": {"In23–N261": 2.36, "In29–O209": 2.27, "In33–N261": 2.2, "In34–N261": 2.15, "Zn51–N261": 2.07, "N261–H262": 1.02}, "broken_bonds_angstrom": {"In34–O209": 2.6}, "atoms_with_a_hole": [{"atom": "N261", "which": "added", "place": "2.6 Å into the amorphous In₃GaZn₂O₈ from interface 1", "bonds_angstrom": {"H262": 1.024, "Zn51": 2.069, "In34": 2.149, "In33": 2.202, "In23": 2.356}, "iao_charge": -1.07, "N 1s binding energy from the valence edge of amorphous In₃GaZn₂O₈, eV": {"HSE06": 394.72, "r²SCAN": 395.47, "PBEsol": 395.89}}, {"atom": "O104", "which": "2.9 Å from the defect's centre", "place": "2.1 Å into the amorphous In₃GaZn₂O₈ from interface 1", "bonds_angstrom": {"Ga19": 1.91, "In28": 2.16, "Hf161": 2.272}, "bond_angles_degrees": [100, 105, 126], "iao_charge": -0.85, "O 1s shift, eV": {"HSE06": -0.17, "r²SCAN": -0.15, "PBEsol": -0.17}, "parts_of_PBEsol's_shift_eV": {"initial_state": -0.05, "final_state": -0.12}, "change_eV": {"HSE06": 0.03, "r²SCAN": 0.03, "PBEsol": 0.04}, "parts_of_PBEsol's_change_eV": {"initial_state": 0.08, "final_state": -0.04}}, {"atom": "Zn51", "which": "bonded to the added N", "place": "1.4 Å into the amorphous In₃GaZn₂O₈ from interface 1", "bonds_angstrom": {"O257": 1.91, "O113": 1.916, "O95": 2.011, "N261": 2.069}, "iao_charge": 1.52, "Zn 2p shift, eV": {"HSE06": -0.09, "r²SCAN": -0.08, "PBEsol": -0.03}, "parts_of_PBEsol's_shift_eV": {"initial_state": 0.2, "final_state": -0.23}, "change_eV": {"HSE06": 0.15, "r²SCAN": 0.16, "PBEsol": 0.15}, "parts_of_PBEsol's_change_eV": {"initial_state": 0.33, "final_state": -0.18}}, {"atom": "In23", "which": "bonded to the added N", "place": "2.7 Å into the amorphous In₃GaZn₂O₈ from interface 1", "bonds_angstrom": {"O90": 2.106, "O79": 2.109, "O259": 2.152, "O196": 2.204, "O212": 2.281, "N261": 2.356}, "iao_charge": 1.12, "In 3d shift, eV": {"HSE06": -0.12, "r²SCAN": -0.09, "PBEsol": -0.1}, "parts_of_PBEsol's_shift_eV": {"initial_state": -0.06, "final_state": -0.04}, "change_eV": {"HSE06": 0.29, "r²SCAN": 0.28, "PBEsol": 0.25}, "parts_of_PBEsol's_change_eV": {"initial_state": 0.29, "final_state": -0.04}}], "near_atoms_angstrom": {"N261": [0.48, 0.06, -0.17], "H262": [-0.48, -0.06, 0.17], "Zn51": [0.38, 1.75, 1.01], "In33": [0.75, -2.07, -0.68], "In34": [0.25, 0.82, -2.17], "O257": [-1.31, 1.55, 1.88], "In23": [2.8, 0.45, -0.27], "O95": [0.27, 2.76, -0.72], "O209": [-0.54, -1.66, -2.29], "O104": [-2.32, -1.69, 0.33], "O213": [0.32, -2.92, 1.15], "O79": [2.64, -1.36, -1.35], "Hf161": [-1.36, -2.18, 2.33], "O259": [3.07, -1.02, 1.28], "O196": [2.28, 1.65, -2.05], "O113": [1.48, 2.05, 2.55], "Zn59": [-2.39, -1.3, -2.49], "Ga11": [-2.75, 2.52, 1.37], "O78": [-3.71, 1.48, 0.23]}, "PBEsol's initial-state changes of the near atoms' lines, with no hole, eV": {"Zn51 2p": 0.33, "In33 3d": -0.08, "In34 3d": 0.09, "O257 1s": 0.01, "In23 3d": 0.29, "O95 1s": -0.04, "O209 1s": -0.09, "O104 1s": 0.08, "O213 1s": -0.08, "O79 1s": 0.04, "Hf161 4f": -0.01, "O259 1s": 0.11, "O196 1s": 0.09, "O113 1s": 0.06, "Zn59 2p": 0.12, "Ga11 2p": 0.01, "O78 1s": 0.01}}], "agreement_of_the_functionals_on_the_changes": {"margin": 0.1, "all methods": {"on_each_atom's_sign": {"agree": 5, "disagree": 0, "too_close_to_tell": 1}, "on_each_pair's_order": {"agree": 14, "disagree": 0, "too_close_to_tell": 1}}, "r²SCAN against HSE06": {"on_each_atom's_sign": {"agree": 5, "disagree": 0, "too_close_to_tell": 1}, "on_each_pair's_order": {"agree": 15, "disagree": 0}, "mean_difference": -0.035, "mean_absolute_difference_as_percent_of_the_mean_size": 4.3, "mean_absolute_difference_in_changes_between_atoms_as_percent_of_their_mean_size": 4.4}, "PBEsol against HSE06": {"on_each_atom's_sign": {"agree": 5, "disagree": 0, "too_close_to_tell": 1}, "on_each_pair's_order": {"agree": 14, "disagree": 0, "too_close_to_tell": 1}, "mean_difference": -0.118, "mean_absolute_difference_as_percent_of_the_mean_size": 13.6, "mean_absolute_difference_in_changes_between_atoms_as_percent_of_their_mean_size": 13.8}}, "median minutes for one hole on 32 CPUs, with each functional starting from the last one's orbitals": {"PBEsol": 9.9, "r²SCAN": 8.5, "HSE06": 99.7}, "run_times": ["single points of the ground state in VASP, in PBEsol, then r²SCAN, then HSE06, 3 runs (260 to 261 atoms): 7,421 to 14,813 s each on 32 vCPUs (AMD EPYC).", "single points with a core hole in VASP, in PBEsol, then r²SCAN, then HSE06, 22 runs (260 to 261 atoms): 4,225 to 16,818 s each on 32 vCPUs (AMD EPYC, Intel Xeon).", "single points with a core hole in VASP, in PBEsol, then r²SCAN (261 atoms): 4,733 s on 32 vCPUs (AMD EPYC)."]}